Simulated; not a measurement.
{"formula": "CeCo3B2", "space_group": "P6/mmm", "property": "electric field gradients and quadrupole couplings", "method": {"name": "r²SCAN", "program": "dft", "known_error": "In our tests on 74 crystals, none a known magnet or with a U, 83 quadrupole couplings lay typically 10% from the measured ones, but small ones can be far off, and in four salts with nearly degenerate d orbitals Fe's Mössbauer splittings were mostly 1.6 to 3 times too large."}, "notes": ["The gradients are for atoms at rest. Vzz is the tensor's principal value of largest size. A coupling is the size of eQVzz/h, for the isotope's tabulated quadrupole moment Q (Stone, IAEA, INDC(NDS)-0833, 2021).", "Spin–orbit coupling is left out, which can move the gradients at and beside Ce. In our tests it moved some heavy elements' by next to nothing, and Bi's in Bi₂Se₃ by over half.", "The remaining notes are on the crystal's structure and ground state.", "r²SCAN leaves the 4f electron of trivalent Ce at the Fermi level, which can make an insulator a metal. A partly filled 4f shell has several states in r²SCAN, and a calculation can end in one that is up to 0.1 eV per atom above the lowest.", "r²SCAN can give a metal moments that are too large, or that the real one lacks, and can choose the wrong order."], "caution": "Some of these results are doubtful; see the notes after them.", "values": {"sites": {"Ce": {"Vzz_1e21_V_per_m2": null}, "Co": {"Vzz_1e21_V_per_m2": -1.71, "asymmetry": 0.14, "isotope": "59Co", "quadrupole_coupling_size_MHz": 17.4, "highest_NQR_line_MHz": 3.72}, "B": {"Vzz_1e21_V_per_m2": -0.06, "asymmetry": 0.94, "Vzz_axis": "along c", "isotope": "11B", "quadrupole_coupling_size_MHz": 0.056, "highest_NQR_line_MHz": 0.032}}}, "structure": {"cell": {"a": 5.124, "c": 2.897}, "sites": [["Ce", "1a", 0, 0, 0], ["Co", "3g", 0.5, 0, 0.5], ["B", "2c", "1/3", "2/3", 0]], "relaxed_in": "r²SCAN", "starting_structure": "a measured one from the Crystallography Open Database"}, "ground_state": {"method": "r²SCAN", "program": "dft", "energy_above_hull_meV_per_atom": 0, "magnetic_order": "ferrimagnetic"}, "notes_on_the_results": {"notes": ["In 10²¹ V/m², Vzz comes out as +43.0 (asymmetry 0.04) at Ce. That isn't given as a value, since the f shell may be partly filled, and this calculation can't be relied on for which of its orbitals are filled.", "By Löwdin's projections, B's p orbital along the axis of Vzz holds 0.91 electrons, and the two across it 0.91 each on average. These counts move charge from anions to cations, so they compare only between sites with like neighbours, and to about 0.03 electron. In our tests an imbalance of under 0.2 electron followed the gradient poorly.", "At Co, a coarser mesh of k-points may change the gradient by up to a quarter, or by 0.04 × 10²¹ V/m² where it is small.", "The gradients are those of the magnetic state, whose order, uneven filling of the orbitals or slight distortion can give a site a gradient or an asymmetry that the structure's symmetry forbids. Where it makes a site's atoms differ, the largest is given. Vzz runs from −1.71 to −1.03 at Co. An NQR line leaves out the hyperfine field of that order, which would split it.", "Where the asymmetry is near 1, Vzz's sign and axis say little.", "The remaining notes are on the crystal's structure and ground state.", "In its magnetic order, a distortion strains the crystal by up to 0.3%, which is averaged out in the structure that is given."]}, "run_times": {"this_property": ["r²SCAN single point with electric field gradients, 2 runs (6 atoms, spin-polarised): 2.5 min (6,048 k-points) and 2.8 min (2,816 k-points) on 16 vCPUs (AMD EPYC).", "r²SCAN single point (6 atoms, 1,700 k-points, spin-polarised): 38 s on 16 vCPUs (AMD EPYC).", "Together these used 94 vCPU-minutes."]}}